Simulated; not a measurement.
{"formula": "BaCaNb4O12", "space_group": "P4/mmm", "property": "effective masses", "method": {"name": "r²SCAN without spin–orbit coupling or phonons, as the bare bands' conductivity masses, averaged over each edge's carriers at 300 K", "program": "The DFT code and BoltzTraP2 26.3.1", "known_error": "In our tests against HSE06 with spin–orbit coupling, r²SCAN's mean masses were 8% off for the electrons of 12 semiconductors and 13% off for the holes of nine, which were mostly too light."}, "notes": ["A carrier's mass is the harmonic mean over directions.", "The distance to the next band is the least at one k-point, among the states within 0.1 eV of the edge.", "The calculated cell is nearly 4 copies of a smaller one. That folds the bands, so the next band can be the same one, brought from another wavevector.", "The remaining notes are on the crystal's structure and ground state.", "The gap in r²SCAN is typically 20 to 30% too narrow, by our tests."], "structure": {"cell": {"a": 5.607, "c": 7.923}, "sites": [["Ba", "1a", 0, 0, 0], ["Ca", "1d", 0.5, 0.5, 0.5], ["Nb", "4i", 0, 0.5, 0.2533], ["O", "2e", 0, 0.5, 0.5], ["O", "2f", 0, 0.5, 0], ["O", "8r", 0.253, 0.253, 0.2574]], "relaxed_in": "r²SCAN", "starting_structure": "a calculated one from the Materials Project"}, "values": {"electron_mass_mₑ": 0.46, "electron_masses_by_direction_mₑ": {"in the ab plane": 0.45, "along c": 0.48}, "electron_density_of_states_mass_mₑ": 1.6, "effective_density_of_conduction_states_at_300_K_per_cm3": 5.2e+19, "distance_to_the_next_conduction_band_eV": 0.0, "hole_mass_mₑ": 2.2, "hole_masses_by_direction_mₑ": {"in the ab plane": 2.1, "along c": 2.3}, "hole_density_of_states_mass_mₑ": 8.4, "effective_density_of_valence_states_at_300_K_per_cm3": 6.2e+20, "distance_to_the_next_valence_band_eV": 0.0}, "ground_state": {"method": "r²SCAN", "program": "dft", "energy_above_hull_meV_per_atom": 113, "magnetic_order": "none"}, "notes_on_the_results": {"notes": ["Two bands meet at the conduction bottom, to within 5 meV.", "Three bands meet at the valence top, to within 5 meV.", "The remaining notes are on the crystal's structure and ground state.", "The crystal's relaxation began in space group Cmmm with 18 atoms in the primitive cell, and ended within 0.03 Å of the higher symmetry of space group P4/mmm."]}, "run_times": {"this_property": ["r²SCAN single point with band energies, 6 runs (18 atoms, 32 k-points): from 9 s (bands at 253 k-points) to 18 s (bands at 320 k-points) on 16 vCPUs (AMD EPYC), summing to 83 s.", "r²SCAN single point with band energies (18 atoms, 32 k-points, bands at 1 k-point): 10 s on 4 vCPUs (AMD EPYC).", "BoltzTraP2, band interpolation and Boltzmann transport (18 atoms, 8 bands, 793 irreducible k-points): 19 s on 4 vCPUs (Intel Xeon).", "Together these used 24 vCPU-minutes."]}}